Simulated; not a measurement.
{"formula": "LiCrW2O8", "space_group": "C2/c", "property": "relaxed structure and formation energy", "method": {"name": "r²SCAN+U (U = 1 eV on Cr and 3 eV on W)", "program": "dft", "known_error": "On oxides and halides with a U in our tests, it missed measured formation enthalpies by 0.03 eV per atom and volumes by 1% on average. Its competing phases and elements may have used any of our builds. Put on one zero, their energies agreed within 0.13 meV per atom in nine of ten, but about one magnetic run in fifty ended in another state."}, "notes": ["A learned potential took the relaxation's first steps, and DFT finished it. No distortion of lower symmetry was looked for, except any that an order of spins or orbitals brings, so the crystal may be unstable against one.", "The values with spin–orbit coupling rest on a further run, with no atom moved and the spins started along c. All the others leave it out.", "The hull is built from a list of measured and predicted phases of these elements, in the same method. Most of those were relaxed by a learned potential and then loosely by DFT, which in a few left the potential's cell as it was.", "The energies of the metals with a U, and of O₂, F₂ and Cl₂, each have a shift that is fitted to measured formation enthalpies.", "A label such as O1 counts that element's sites, in the structure's order.", "The formation energy is relative to bcc Li, Cr's fitted energy, W's fitted energy and O₂'s fitted energy.", "The formation energy isn't corrected for spin–orbit coupling.", "In our tests on oxides, the gap in r²SCAN with a U missed measured ones by 0.5 eV on average, and was about as often too wide as too narrow.", "r²SCAN+U can choose the wrong magnetic order, or give one to a crystal that really has none."], "values": {"formation_energy_eV_per_atom": -2.31, "energy_above_hull_meV_per_atom": 0, "band_gap_eV": 2.66, "gap_is_direct": false, "least_direct_gap_eV": 2.75, "density_g_per_cm3": 7.18, "volume_Å3_per_atom": 10.69, "magnetic_order": "antiferromagnetic", "kind_of_order_is_decided_in_this_method": true, "net_moment_μB_per_formula_unit": 0.0, "band_gap_with_spin_orbit_eV": 2.63, "dimensions_of_bonding": 3, "is_polar": false, "nearest_neighbours_Å": {"W–O": 1.79, "Cr–O": 1.96, "Li–O": 2.06}, "neighbours": {"Li": "6 O (2 at 2.06, 2 at 2.12 and 2 at 2.32 Å) [LiO₆ octahedron, uneven bonds, angles 72 to 108°]", "Cr": "6 O (2 at 1.96 and 4 at 1.99 Å) [CrO₆ octahedron, angles 85 to 98°]", "W": "6 O at 1.79 to 2.20 Å [WO₆ octahedron, uneven bonds, angles 74 to 104°]", "O1 and O2": "1 W at 1.79 to 1.80 Å, 1 Cr at 1.96 to 1.99 Å and 1 Li at 2.12 to 2.32 Å", "O3": "2 W at 1.93 and 2.20 Å and 1 Cr at 1.99 Å", "O4": "2 W at 1.87 and 2.07 Å and 1 Li at 2.06 Å"}, "shortest_distances_of_other_pairs_Å": {"Li–Cr": 3.12, "W–W": 3.21, "Li–W": 3.4, "Cr–W": 3.47}, "lowest_mixture_of_other_formulas": [{"formula": "Li2W2O7", "space_group": "P-1", "share_of_atoms": 0.458, "formation_energy_eV_per_atom": -2.312, "structure_is_from": "the Materials Project"}, {"formula": "Cr2WO6", "space_group": "P4_2/mnm", "share_of_atoms": 0.375, "formation_energy_eV_per_atom": -2.315, "structure_is_from": "the Materials Project"}, {"formula": "WO3", "space_group": "Pbcn", "share_of_atoms": 0.167, "formation_energy_eV_per_atom": -2.2, "structure_is_from": "the Materials Project"}], "energy_above_that_mixture_meV_per_atom": -15}, "structure": {"cell": {"a": 9.236, "b": 11.37, "c": 4.888, "beta": 90.41}, "sites": [["Li", "4e", 0, 0.1541, 0.25], ["Cr", "4e", 0, 0.6749, 0.25], ["W", "8f", 0.2494, 0.4086, 0.2597], ["O", "8f", 0.1183, 0.3187, 0.085], ["O", "8f", 0.1228, 0.1955, 0.6048], ["O", "8f", 0.135, 0.4399, 0.5815], ["O", "8f", 0.1465, 0.0476, 0.051]], "relaxed_in": "r²SCAN+U (U = 1 eV on Cr and 3 eV on W)", "before_relaxation": {"source": "a calculated one from the Materials Project", "space_group": "C2/c", "cell": {"a": 9.389, "b": 11.498, "c": 5.022, "beta": 90.92}, "sites": [["Li", "4e", 0, 0.1621, 0.25], ["Cr", "4e", 0, 0.6759, 0.25], ["W", "8f", 0.2489, 0.4123, 0.2557], ["O", "8f", 0.1169, 0.3184, 0.0866], ["O", "8f", 0.1232, 0.1944, 0.6104], ["O", "8f", 0.1359, 0.4398, 0.5806], ["O", "8f", 0.1464, 0.0489, 0.0569]]}}, "notes_on_the_results": {"notes": ["Through its 6 O, Li shares edges with 2 Cr, and corners with 8 W. Through its 6 O, Cr shares edges with 2 Li, and corners with 8 W. Through its 6 O, W shares edges with 2 W, and corners with 4 Li and 4 Cr.", "Another structure of this formula, one from our own calculations in space group P2, lies 7 meV per atom above the crystal.", "Occupations of the d shells' natural orbitals, out of 1 for each spin, with U = 1 eV on Cr and 3 eV on W: Cr, majority 0.97 × 3, 0.29 × 2 and minority 0.23 × 2, 0.09, 0.08 × 2; W, 0.39 × 2, 0.35, 0.34, 0.32 in both spins.", "The band gap is indirect, from the zone-boundary point k = (0, 1, 0.5) to Γ. The least direct gap lies at Γ. Here k is in the reciprocal axes of the conventional cell."]}, "run_times": {"relaxation_and_ground_state": ["The learned potential PET-OMat, first guess at the structure, which DFT may not use (24 atoms): 15 s on 4 vCPUs (AMD EPYC).", "r²SCAN+U single point, 17 runs (spin-polarised): from 8 s (24 atoms, 48 k-points, light settings) to 27 s (24 atoms, 168 k-points) on 16 vCPUs (AMD EPYC), summing to 4.7 min.", "r²SCAN+U single point, 2 runs (24 atoms, light settings): 11 s (45 k-points) and 22 s (40 k-points, spin-polarised) on 4 vCPUs (AMD EPYC).", "r²SCAN+U relaxation (24 atoms, 45 k-points, spin-polarised, 8 steps): 24 s on 16 vCPUs (AMD EPYC).", "r²SCAN+U single point with band energies, 3 runs (24 atoms, spin-polarised): from 12 s (30 k-points, bands at 10 k-points) to 62 s (168 k-points, bands at 84 k-points) on 16 vCPUs (AMD EPYC), summing to 1.8 min.", "r²SCAN+U+SOC single point with band energies (24 atoms, 30 k-points, bands at 10 k-points): 1.8 min on 16 vCPUs (AMD EPYC).", "Together these used 2.4 vCPU-hours."]}}